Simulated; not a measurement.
{"formula": "AgBiSCl2", "space_group": "Cmcm", "property": "point defect", "of": {"defect": "Bi on Ag's site"}, "method": {"name": "HSE06 supercell at one k-point, with the atoms held where r²SCAN left them after a search in PBEsol, and corrected for its size", "program": "VASP 6.6.1, with our DFT code for the band gap and the permittivities, and pydefect 0.10.1 for the correction"}, "notes": ["Charges from +4 to +2 were calculated, in a supercell of 50 atoms whose images lie 11.3 Å apart. There, at one mean-value k-point, away from Γ, VASP relaxed nine defect structures with PBEsol, and then, with r²SCAN, the best at each charge that the defect held. A relaxation stops, often at its first step in the second functional, once it is predicted to gain under 4 meV more in the first or 8 meV in the second, and that gain is counted. One that runs out of steps may have up to 50 meV left. The size correction (after Kumagai and Oba) uses a static permittivity taken as 14 to 166 by axis. In our DFT code's perturbation theory with r²SCAN a polar vibration is too near zero in frequency to fix the permittivity, and that vibration is taken as real and very soft.", "Only the nearest neighbours are listed, so longer bonds may be left out.", "The remaining notes are on the crystal's structure and ground state.", "r²SCAN puts Cu's and Ag's filled d levels too high, so such a compound's gap is typically 1 to 2 eV too narrow, and can close.", "With spin–orbit coupling a gap in r²SCAN is usually too narrow, so it needn't be nearer the real one than the gap without."], "caution": "Some of these results are doubtful; see the notes after them.", "structure": {"cell": {"a": 4.022, "b": 13.846, "c": 8.741}, "sites": [["Ag", "4a", 0, 0, 0], ["Bi", "4c", 0, 0.2911, 0.25], ["S", "4c", 0, 0.9186, 0.25], ["Cl", "8f", 0, 0.3427, 0.5614]], "relaxed_in": "r²SCAN", "starting_structure": "a measured one from the Crystallography Open Database"}, "values": {"host_band_gap_eV": 1.96, "stable_charges": [2, 1, 0], "further_charges_may_be_stable": true, "transition_levels": [{"charges": "+2/+1", "above_valence_band_eV": 1.91, "below_conduction_band_eV": 0.05}, {"charges": "+1/0", "above_valence_band_eV": null, "below_conduction_band_eV": null}]}, "ground_state": {"method": "r²SCAN", "program": "our DFT code", "energy_above_hull_meV_per_atom": 0, "magnetic_order": "none"}, "notes_on_the_results": {"notes": ["VASP then ran HSE06 on two of the defect's structures and on the perfect cell, with the atoms held. Those are the states that were stable in r²SCAN or might become so, and the hybrid hasn't tested any other charge. The valence-band top is the perfect cell's highest level, moved by r²SCAN's step from its k-point to the true top, and the gap of 2.0 eV is HSE06's by our DFT code. These values leave out spin–orbit coupling, which narrows the ground state's gap by 0.39 eV.", "As the Fermi level rises through the gap, the defect's charge goes from +2 to +1, then 0. (+2/+1) lies 1.91 eV above the valence-band top and 0.05 eV below the conduction-band bottom. (+1/0) isn't settled: at a charge of 0, a further electron may well be held like the one before it, but this method can't show by how much. It isn't known whether the defect can turn negative.", "Counting from the valence-band top, the study from r²SCAN's energies, in the same gap, has (+2/+1) at 1.69 eV; (+1/0) not settled. That study's energy at a charge of +1 isn't plain r²SCAN's, whose self-interaction tends to spread a carrier. The trapped electron's energy is taken from its orbital, as calculated in the same structure without that carrier.", "At a charge of +2, it has 2 S at 2.71 Å and 4 Cl at 2.75 Å, where Ag had 2 S at 2.46 Å. At a charge of +1, with one unpaired electron and 72% of the atoms' spin on one Bi, it has 2 S at 2.74 Å and 4 Cl at 2.78 to 3.18 Å, where Ag had 2 S at 2.46 Å and 2 Cl at 3.01 Å."], "on_the_method": {"known_error": "This sort of defect wasn't checked systematically, but donors' levels deeper than 0.1 eV were 0.3 eV from measured ones on average, and anion vacancies' 0.5 eV."}}, "run_times": {"this_property": ["Our DFT code, r²SCAN single point, 2 runs (10 atoms): 8 s (40 k-points) and 18 s (162 k-points) on 4 vCPUs (AMD EPYC).", "Our DFT code, HSE06 single point with band energies (10 atoms, 81 k-points, bands at 2 k-points): 68 s on 16 vCPUs (AMD EPYC).", "Our DFT code, r²SCAN single point with band energies (10 atoms, 96 k-points, bands at 4 k-points): 12 s on 4 vCPUs (Intel Xeon).", "Our DFT code, r²SCAN DFPT Γ-point phonons, permittivity and Born charges with their ground state (10 atoms, 120 k-points, further k-points of its own for the field's response): 61 s on 16 vCPUs (AMD EPYC).", "Our DFT code, r²SCAN DFPT Γ-point phonons with their ground state (10 atoms, 400 k-points): 73 s on 16 vCPUs (AMD EPYC).", "pydefect, finite-size charge corrections, 19 runs: 2 to 6 s each on 4 vCPUs, summing to 61 s.", "Its runs, timed or not, include those on the perfect crystal, and the semilocal search for the defect's structures."]}}